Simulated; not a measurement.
{"formula": "Ag5CuF8", "space_group": "Cm", "property": "magnetic ground state among collinear orders", "method": {"name": "r²SCAN+U (U = 3 eV on Cu)", "program": "dft", "known_error": "It can choose the wrong order, or give one to a crystal that really has none, and on three antiferromagnets of divalent Cu in our tests, r²SCAN with a U made the strongest coupling 1.3 to 1.9 times the measured one. Its competing phases and elements may have used any of our builds. Put on one zero, their energies agreed within 0.13 meV per atom in nine of ten, but about one magnetic run in fifty ended in another state."}, "notes": ["The moments are spins alone, and a site's is that within a sphere whose radius is about 0.4 of its atom's shortest bond.", "A label such as Ag3 counts that element's sites, in the structure's order.", "Where Cu is beyond divalent, the gap and the moments can be false: r²SCAN with a U gave both to LaCuO₃, whose films are paramagnetic metals (Wang et al., arXiv:2504.07369, 2025).", "With a U, an order of the d orbitals can distort a crystal far more than it really does."], "caution": "Some of these results are doubtful; see the notes after them.", "values": {"magnetic_order": "antiferromagnetic", "kind_of_order_is_decided_in_this_method": true, "net_moment_μB_per_formula_unit": 0.0, "site_moments_μB": {"Ag3": [0.48, -0.48], "Cu": [0.77, -0.77], "F5": [0.04, -0.04], "F4": [0.04, -0.04], "F3": [0.04, -0.04], "F6": [0.08, -0.08], "F2": [0.08, -0.08], "F1": [0.09, -0.09]}, "list_of_orders": [{"order": "the ground state's order (spins opposed in none of the Ag3–Cu pairs at 3.87 Å, 2/3 at 4.04 Å and half of the Ag3–Ag3 pairs at 6.27 Å)", "energy_meV_per_magnetic_atom": -7.8}, {"order": "spins opposed in all of the Ag3–Cu pairs at 3.87 Å, 1/3 at 4.04 Å and half of the Ag3–Ag3 pairs at 6.27 Å", "energy_meV_per_magnetic_atom": -7.4}, {"order": "spins opposed in none of the Ag3–Cu pairs at 3.87 Å, 1/3 at 4.04 Å and half of the Ag3–Ag3 pairs at 6.27 Å", "energy_meV_per_magnetic_atom": -5.5}, {"order": "parallel spins", "energy_meV_per_magnetic_atom": 0}]}, "structure": {"cell": {"a": 10.453, "b": 6.944, "c": 6.854, "beta": 129.51}, "sites": [["Ag", "2a", 0, 0, 0], ["Ag", "2a", 0.0139, 0, 0.5425], ["Ag", "2a", 0.3884, 0, 0.1572], ["Ag", "4b", 0.2614, 0.2569, 0.5432], ["Cu", "2a", 0.6335, 0, 0.9097], ["F", "2a", 0.3142, 0, 0.3817], ["F", "2a", 0.3694, 0, 0.8288], ["F", "2a", 0.6634, 0, 0.6604], ["F", "2a", 0.6954, 0, 0.2421], ["F", "4b", 0.1021, 0.2269, 0.8687], ["F", "4b", 0.4426, 0.3, 0.2093]], "relaxed_in": "r²SCAN+U (U = 3 eV on Cu)", "starting_structure": "a calculated one from the Alexandria database"}, "ground_state": {"method": "r²SCAN+U", "program": "dft", "energy_above_hull_meV_per_atom": 36}, "notes_on_the_results": {"notes": ["By their coarse meshes of k-points, the list's energies can be several meV off.", "The crystal's relaxation began in space group F-43m with 14 atoms in the primitive cell, and didn't keep that symmetry.", "Another structure of this formula, one from Alexandria in space group I-4, lies 21 meV per atom below the crystal.", "Spins are parallel out to 3.87 Å, and opposed in 2/3 of the Ag3–Cu pairs at 4.04 Å. The spins form alternating (111) layers, 3.1 Å apart. In the usual cubic axes of the undistorted crystal, they are (110) layers.", "This is the lowest state found from 17 collinear starts. The list's distances and energies, per magnetic atom, are from rougher runs with fewer k-points, on the structure relaxed from parallel spins. With the full k-points, and relaxed only where that promised a gain, this state lies 7.8 meV per magnetic atom below parallel spins. Relaxing this order promised next to no gain, so its structure is the one to which the parallel start relaxed. The list leaves out further states, from −5.2 up. The atoms that count as magnetic here are 1/5 of the Ag and all of the Cu.", "The electrons with a U may settle in several states, and this is the lowest that a search found in this cell. The orbitals with a U have less symmetry than the starting structure, and the atoms were free to follow. A run that starts from free atoms' orbitals, with high parallel spins, ends instead in a metal. That lies 16 meV per atom above the lowest state that a search of the orbitals finds, with both on a starting guess that a learned potential had relaxed and DFT hadn't.", "The crystal has moments on Ag, which has no U, and in our tests on such compounds the gap in r²SCAN+U was typically a third of HSE06's."]}}